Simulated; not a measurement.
{"formula": "Ca2ScPd4Sn3", "space_group": "P-4m2", "property": "Bader charges", "method": {"name": "r²SCAN, with Bader's analysis of the density", "program": "our DFT code", "known_error": "In our tests on over 100 crystals, our DFT code's and VASP's mean charges of an element differed by 0.01 e in the median, and by about 0.3 e at most, in perchlorates, where our DFT code's match a calculation with all the electrons."}, "notes": ["Sites are numbered by element in the order of the structure's list, and are given only where an element's atoms differ by 0.05 e or more.", "A Bader charge is not an oxidation state: in a salt it's usually smaller, and in an alloy it also counts how the atoms share the space.", "Our own script averages the atoms' charges, and gives any maximum of the density on a bond between two like atoms of a non-metal or metalloid to those atoms.", "Electrons between the atoms, as in an electride, count as an atom's unless the density has a maximum there.", "The values leave out spin–orbit coupling."], "values": {"mean_charges_e": {"Ca": 1.44, "Sc": 1.52, "Pd": -1.07, "Sn": -0.03}, "charges_of_unlike_sites_e": {"Pd1": -0.75, "Pd2": -0.74, "Pd3": -1.4, "Sn1": -0.3, "Sn2": 0.1}, "mean_basin_volumes_Å3": {"Ca": 15.2, "Sc": 12.7, "Pd": 25.8, "Sn": 25.3}}, "structure": {"cell": {"a": 4.449, "c": 11.206}, "sites": [["Ca", "2g", 0, 0.5, 0.2645], ["Sc", "1a", 0, 0, 0], ["Pd", "1c", 0.5, 0.5, 0.5], ["Pd", "1d", 0, 0, 0.5], ["Pd", "2g", 0, 0.5, 0.8598], ["Sn", "1b", 0.5, 0.5, 0], ["Sn", "2g", 0, 0.5, 0.6281]], "relaxed_in": "r²SCAN", "starting_structure": "a calculated one from the Alexandria database"}, "ground_state": {"method": "r²SCAN", "program": "our DFT code", "energy_above_hull_meV_per_atom": 92, "magnetic_order": "none"}, "run_times": {"this_property": ["Our DFT code, r²SCAN single point with Bader charges (10 atoms, 384 k-points): 1.7 min on 4 vCPUs (Intel Xeon)."]}}